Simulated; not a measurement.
{"formula": "TlMo2O2Cl7", "space_group": "P-1", "property": "magnetic ground state among collinear orders", "method": {"name": "r²SCAN+U+rVV10 (U = 2.7 eV on Mo)", "program": "dft", "known_error": "On oxides and halides with a U in our tests, it told rightly whether a magnet has a net moment or is an antiferromagnet in 158 of 184, missed measured ordered moments by 0.3 μB on average, and gave an order to 10 of 11 that really have none. Its competing phases and elements may have used any of our builds. Put on one zero, their energies agreed within 0.13 meV per atom in nine of ten, but about one magnetic run in fifty ended in another state."}, "notes": ["The moments are spins alone, and a site's is that within a sphere whose radius is about 0.4 of its atom's shortest bond. That holds only a third to three quarters of a 4d or 5d ion's spin.", "A label such as Mo1 counts that element's sites, in the structure's order.", "The values with spin–orbit coupling rest on a further run, with no atom moved and the spins started along c. All the others leave it out.", "A U can give moments to a compound with one d electron that really has none, as it does the metal SrVO₃, and VO₂, whose ions really pair."], "caution": "Some of these results are doubtful; see the notes after them.", "structure": {"cell": {"a": 6.85, "b": 9.116, "c": 9.927, "alpha": 105.28, "beta": 90.28, "gamma": 107.77}, "sites": [["Tl", "2i", 0.2298, 0.2592, 0.4366], ["Mo", "2i", 0.218, 0.6414, 0.2885], ["Mo", "2i", 0.3609, 0.1288, 0.9066], ["O", "2i", 0.0057, 0.4886, 0.231], ["O", "2i", 0.243, 0.2651, 0.9404], ["Cl", "2i", 0.0785, 0.8564, 0.3438], ["Cl", "2i", 0.0908, 0.8898, 0.845], ["Cl", "2i", 0.2483, 0.6604, 0.5291], ["Cl", "2i", 0.2821, 0.6876, 0.054], ["Cl", "2i", 0.4104, 0.0982, 0.1349], ["Cl", "2i", 0.417, 0.092, 0.6635], ["Cl", "2i", 0.4724, 0.5106, 0.2618]], "relaxed_in": "r²SCAN+U+rVV10 (U = 2.7 eV on Mo)", "starting_structure": "a calculated one from the Materials Project"}, "values": {"magnetic_order": "antiferromagnetic", "kind_of_order_is_decided_in_this_method": true, "net_moment_μB_per_formula_unit": 0.0, "site_moments_μB": {"Mo1": [0.4, -0.4], "Mo2": [0.39, -0.39], "O1": [0.1, -0.1], "O2": [0.1, -0.1]}, "with_spin_orbit": {"sizes_of_spin_moments_μB": {"Mo": 0.4}}, "without_it_on_the_same_k_points": {"sizes_of_spin_moments_μB": {"Mo": 0.4}}, "list_of_orders": [{"order": "the ground state's order (spins opposed in none of the Mo1–Mo2 pairs at 3.87 Å, all of the Mo2–Mo2 pairs at 4.19 Å, all at 5.36 Å, all of the Mo1–Mo2 pairs at 5.54 Å, none at 5.57 Å and all of the Mo1–Mo1 pairs at 5.86 Å)", "energy_meV_per_magnetic_atom": -2.3}, {"order": "spins opposed in none of the Mo1–Mo2 pairs at 3.87 Å, all of the Mo2–Mo2 pairs at 4.19 Å, none at 5.36 Å, all of the Mo1–Mo2 pairs at 5.54 Å, all at 5.57 Å and none of the Mo1–Mo1 pairs at 5.86 Å", "energy_meV_per_magnetic_atom": -1.9}, {"order": "spins opposed in none of the Mo1–Mo2 pairs at 3.87 Å, all of the Mo2–Mo2 pairs at 4.19 Å, all at 5.36 Å, none of the Mo1–Mo2 pairs at 5.54 Å, none at 5.57 Å and none of the Mo1–Mo1 pairs at 5.86 Å", "energy_meV_per_magnetic_atom": -1.7}, {"order": "spins opposed in all of the Mo1–Mo2 pairs at 3.87 Å, none of the Mo2–Mo2 pairs at 4.19 Å, none at 5.36 Å, none of the Mo1–Mo2 pairs at 5.54 Å, all at 5.57 Å and all of the Mo1–Mo1 pairs at 5.86 Å", "energy_meV_per_magnetic_atom": -0.6}, {"order": "parallel spins", "energy_meV_per_magnetic_atom": 0}]}, "ground_state": {"method": "r²SCAN+U+rVV10", "program": "dft", "energy_above_hull_meV_per_atom": 30}, "notes_on_the_results": {"notes": ["By their coarse meshes of k-points, the list's energies can be several meV off.", "Spins are parallel out to 3.87 Å, and opposed in all of the Mo2–Mo2 pairs at 4.19 Å and in all at 5.36 Å. The spins form alternating (1 −1 1) layers, 1.5 to 4.0 Å apart.", "This is the lowest state found from 40 collinear starts. The list's distances and energies, per Mo, are from rougher runs with fewer k-points, on the structure relaxed from parallel spins. With the two compared states relaxed and with the full k-points, this state lies 2.3 meV per Mo below parallel spins. The list leaves out further states, from −1.7 up.", "The electrons with a U may settle in several states, and this is the lowest that a search found in this cell.", "The gap in r²SCAN+U+rVV10 may be too narrow, but a U on Mo or W can also open a gap in a crystal that is really a metal."]}}